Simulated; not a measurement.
{"formula": "Y4Cu2AuSb8", "space_group": "I-42m", "property": "Mössbauer parameters", "of": {"nucleus": "121Sb"}, "method": {"name": "r²SCAN", "program": "dft", "known_error": "In our tests its isomer shifts missed 16 measured ones by 0.5 mm/s on average, and its quadrupole couplings missed 83 measured ones of various elements, three of them Sb's, by 10% in the median."}, "notes": ["The parameters are for atoms at rest. Velocities are for the γ ray of 37.13 keV. The coupling is eQVzz, for the ground level's tabulated quadrupole moment Q of −543 mb (Stone, IAEA, INDC(NDS)-0833, 2021). A site's number counts its element's sites in the structure's order.", "The isomer shift is against InSb, from the density at the nucleus by a straight line that is fitted to the measured shifts of 16 sites. In our tests that line put InSb itself at +0.47 mm/s, and not at zero. How well it ranks similar crystals hasn't been tested.", "Spin–orbit coupling is left out, which can move the gradients at and beside Au and Sb. In our tests it moved some heavy elements' by next to nothing, and Bi's in Bi₂Se₃ by over half."], "structure": {"cell": {"a": 6.107, "c": 19.701}, "sites": [["Y", "8i", 0.2413, 0.2413, 0.1243], ["Cu", "4c", 0, 0.5, 0], ["Au", "2a", 0, 0, 0], ["Sb", "4d", 0, 0.5, 0.25], ["Sb", "4e", 0, 0, 0.2505], ["Sb", "8i", 0.2339, 0.2339, 0.4226]], "relaxed_in": "r²SCAN", "starting_structure": "a calculated one, made by putting other elements into a structure from the Materials Project or the Crystallography Open Database and relaxing it with the learned potential PET-OMat"}, "values": {"sites": {"Sb1": {"isomer_shift_mm_per_s": -1.28, "quadrupole_coupling_mm_per_s": 14.73, "Vzz_1e21_V_per_m2": -33.6, "asymmetry": 0, "Vzz_axis": "along c"}, "Sb2": {"isomer_shift_mm_per_s": -1.28, "quadrupole_coupling_mm_per_s": 14.76, "Vzz_1e21_V_per_m2": -33.7, "asymmetry": 0.08, "Vzz_axis": "along c"}, "Sb3": {"isomer_shift_mm_per_s": 0.84, "quadrupole_coupling_mm_per_s": -6.22, "Vzz_1e21_V_per_m2": 14.2, "asymmetry": 0.06, "Vzz_axis": "at 57° to its shortest bond (to Cu)"}}, "mean_isomer_shift_mm_per_s": -0.22}, "ground_state": {"method": "r²SCAN", "program": "dft", "energy_above_hull_meV_per_atom": 37, "magnetic_order": "none"}, "notes_on_the_results": {"notes": ["By Löwdin's projections, Sb1's valence shell holds 1.67 s and 3.41 p electrons, of which the p orbital along the axis of Vzz holds 1.38 electrons, and the two across it 1.01 each on average; Sb2's valence shell holds 1.67 s and 3.41 p electrons, of which the p orbital along the axis of Vzz holds 1.39 electrons, and the two across it 1.01 each on average; Sb3's valence shell holds 1.61 s and 3.86 p electrons, of which the p orbital along the axis of Vzz holds 1.22 electrons, and the two across it 1.32 each on average. These counts move charge from anions to cations, so they compare only between sites with like neighbours, and to about 0.03 electron. In our tests such counts followed large changes of a gradient, but not always those of about 10%. In a few test crystals an s electron was worth about −19 mm/s of shift, and a p electron +1."]}, "run_times": {"this_property": ["r²SCAN single point with electric field gradients (15 atoms, 512 k-points): 20 s on 16 vCPUs (AMD EPYC).", "r²SCAN single point with electric field gradients (15 atoms, 243 k-points): 71 s on 4 vCPUs (Intel Xeon).", "r²SCAN single point (15 atoms, 243 k-points): 69 s on 4 vCPUs (Intel Xeon).", "Together these used 15 vCPU-minutes."]}}